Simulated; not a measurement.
{"formula": "C12H14CuN4O5", "space_group": "C2", "property": "electric field gradients and quadrupole couplings", "method": {"name": "r²SCAN+rVV10", "program": "dft", "known_error": "In our tests on 74 crystals, none a known magnet or with a U, 83 quadrupole couplings lay typically 10% from the measured ones, but small ones can be far off, and in four salts with nearly degenerate d orbitals Fe's Mössbauer splittings were mostly 1.6 to 3 times too large."}, "notes": ["The gradients are for atoms at rest. Vzz is the tensor's principal value of largest size. A coupling is the size of eQVzz/h, for the isotope's tabulated quadrupole moment Q (Stone, IAEA, INDC(NDS)-0833, 2021). A site's number counts its element's sites in the structure's order.", "The gradients are those of the magnetic state, whose order, uneven filling of the orbitals or slight distortion can give a site a gradient or an asymmetry that the structure's symmetry forbids. Where it makes a site's atoms differ, the largest is given. An NQR line leaves out the hyperfine field of that order, which would split it.", "Our tests had no ²H, and no ¹⁴N in a molecule. Where water or a CH₃, NH₃ or NH₄ group turns, a measured coupling is an average, and can be far smaller.", "The remaining notes are on the crystal's structure and ground state.", "r²SCAN binds monovalent Cu in oxides too weakly against divalent Cu and the metal, by about 0.1 eV for each Cu atom in our test against measurement. So it makes Cu₂O unstable against CuO and Cu, though the real one is stable.", "Without a U, the gap in r²SCAN+rVV10 of a compound with moments on an open d shell can be several times too narrow.", "r²SCAN+rVV10 can choose the wrong magnetic order, or give one to a crystal that really has none."], "caution": "Some of these results are doubtful; see the notes after them.", "values": {"sites": {"Cu": {"Vzz_1e21_V_per_m2": -11.7, "asymmetry": 0.32, "Vzz_axis": "along b", "isotope": "63Cu", "quadrupole_coupling_size_MHz": 62.2, "highest_NQR_line_MHz": 31.6}, "C1": {"Vzz_1e21_V_per_m2": 3.55, "asymmetry": 0.3}, "C2": {"Vzz_1e21_V_per_m2": 2.84, "asymmetry": 0.91}, "C3": {"Vzz_1e21_V_per_m2": 2.97, "asymmetry": 0.88}, "C4": {"Vzz_1e21_V_per_m2": 3.46, "asymmetry": 0.7}, "C5": {"Vzz_1e21_V_per_m2": 1.54, "asymmetry": 0.38}, "C6": {"Vzz_1e21_V_per_m2": 1.67, "asymmetry": 0.36}, "O1": {"Vzz_1e21_V_per_m2": -14.8, "asymmetry": 0.68, "isotope": "17O", "quadrupole_coupling_size_MHz": 9.14, "highest_NQR_line_MHz": 2.55}, "O2": {"Vzz_1e21_V_per_m2": 9.49, "asymmetry": 0.99, "isotope": "17O", "quadrupole_coupling_size_MHz": 5.88, "highest_NQR_line_MHz": 1.56}, "O3": {"Vzz_1e21_V_per_m2": -13.5, "asymmetry": 0.39, "isotope": "17O", "quadrupole_coupling_size_MHz": 8.34, "highest_NQR_line_MHz": 2.43}, "N1": {"Vzz_1e21_V_per_m2": -7.06, "asymmetry": 0.38, "isotope": "14N", "quadrupole_coupling_size_MHz": 3.49, "highest_NQR_line_MHz": 2.95}, "N2": {"Vzz_1e21_V_per_m2": -4.16, "asymmetry": 0.68, "isotope": "14N", "quadrupole_coupling_size_MHz": 2.06, "highest_NQR_line_MHz": 1.89}, "H1": {"Vzz_1e21_V_per_m2": 3.69, "asymmetry": 0.13, "isotope": "2H", "quadrupole_coupling_size_MHz": 0.255, "highest_NQR_line_MHz": 0.199}, "H2": {"Vzz_1e21_V_per_m2": 3.13, "asymmetry": 0.19, "isotope": "2H", "quadrupole_coupling_size_MHz": 0.217, "highest_NQR_line_MHz": 0.173}, "H3": {"Vzz_1e21_V_per_m2": 3.33, "asymmetry": 0.17, "isotope": "2H", "quadrupole_coupling_size_MHz": 0.23, "highest_NQR_line_MHz": 0.182}, "H4": {"Vzz_1e21_V_per_m2": 2.79, "asymmetry": 0.08, "isotope": "2H", "quadrupole_coupling_size_MHz": 0.193, "highest_NQR_line_MHz": 0.148}, "H5": {"Vzz_1e21_V_per_m2": 2.84, "asymmetry": 0.08, "isotope": "2H", "quadrupole_coupling_size_MHz": 0.196, "highest_NQR_line_MHz": 0.151}, "H6": {"Vzz_1e21_V_per_m2": 2.88, "asymmetry": 0.09, "isotope": "2H", "quadrupole_coupling_size_MHz": 0.199, "highest_NQR_line_MHz": 0.153}, "H7": {"Vzz_1e21_V_per_m2": 2.87, "asymmetry": 0.08, "isotope": "2H", "quadrupole_coupling_size_MHz": 0.199, "highest_NQR_line_MHz": 0.153}}}, "structure": {"cell": {"a": 16.596, "b": 6.108, "c": 6.791, "beta": 107.47}, "sites": [["Cu", "2a", 0, 0.0114, 0], ["C", "4c", 0.0052, 0.8362, 0.3897], ["C", "4c", 0.1588, 0.7835, 0.0741], ["C", "4c", 0.1732, 0.1149, 0.2432], ["C", "4c", 0.2029, 0.3912, 0.7129], ["C", "4c", 0.2416, 0.5832, 0.6679], ["C", "4c", 0.2432, 0.7377, 0.156], ["O", "2a", 0, 0.3767, 0], ["O", "4c", 0.0122, 0.012, 0.7129], ["O", "4c", 0.0286, 0.6616, 0.3305], ["N", "4c", 0.1197, 0.3572, 0.6368], ["N", "4c", 0.1228, 0.9699, 0.1138], ["H", "4c", 0.0082, 0.4734, 0.1185], ["H", "4c", 0.0826, 0.4661, 0.5364], ["H", "4c", 0.0916, 0.2222, 0.673], ["H", "4c", 0.1171, 0.6672, 0.972], ["H", "4c", 0.1427, 0.2625, 0.2731], ["H", "4c", 0.2042, 0.7073, 0.5667], ["H", "4c", 0.2319, 0.0846, 0.8814]], "relaxed_in": "r²SCAN+rVV10", "starting_structure": "a measured one from the Crystallography Open Database"}, "ground_state": {"method": "r²SCAN+rVV10", "program": "dft", "energy_above_hull_meV_per_atom": 169, "magnetic_order": "antiferromagnetic"}, "notes_on_the_results": {"notes": ["By Löwdin's projections, Cu's d orbitals hold 9.31 electrons, and dxy + dx²−y² − (dxz + dyz)/2 − dz² is −0.59, with z along the axis of Vzz. These counts move charge from anions to cations, so they compare only between sites with like neighbours, and to about 0.03 electron. A positive imbalance makes Vzz more positive, but uneven p orbitals, which aren't counted, often outweigh it.", "Where the asymmetry is near 1, Vzz's sign and axis say little."]}, "run_times": {"this_property": ["r²SCAN+rVV10 single point with electric field gradients (72 atoms, 60 k-points, spin-polarised): 2.4 min on 16 vCPUs (AMD EPYC).", "r²SCAN+rVV10 single point (72 atoms, 60 k-points, spin-polarised): 2.6 min on 16 vCPUs (AMD EPYC).", "Together these used 80 vCPU-minutes."]}}